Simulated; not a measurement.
{"formula": "Nd7AsBr12", "space_group": "R-3", "property": "orbital make-up of the electronic states", "method": {"name": "r²SCAN+rVV10, with Löwdin's projections of the states", "program": "our DFT code", "known_error": "In our tests on 61 crystals, our DFT code and VASP agreed within 0.05 eV on a centre and 1 point on a share nine times in ten, but another choice of orbitals often changes a share by 10 to 60% of itself, and typically moves a centre by 0.1 eV, or by 0.3 for an early metal's d and 0.7 for a metal's p."}, "notes": ["Our DFT code projects the states on free atoms' orbitals, made orthogonal by Löwdin's method, and our own script averages over energy, so counts and shares are approximate.", "A shell's centre is the mean energy of the middle 80% of its filled states, over all its element's atoms, and its marks are the means around their 10% and 90% points. Its count includes its share of the bonds, so a formally empty shell has one too.", "Energies are from the Fermi level, and states are counted down to −17 eV. A shell may have gaps between its marks, so its centre is a mean and needn't be a level. Weight in a distant band can pull a mark far out, and the centre too.", "Densities of states are of both spins, and are converged to about 5%, except beside narrow peaks and in dips. Those at the Fermi level are averaged over about 0.1 eV, so beside a steep edge they take in its tail.", "The rest of the states lies in shells that aren't named, such as most elements' outer s, or in no orbital, as between the atoms. Most metals' empty p shells aren't projected on, so their neighbours' counts and shares take in part of that weight.", "The d shell of Nd is wide enough to take in part of the neighbours' states, so its weight in the filled states and at the Fermi level can be too high.", "These states are calculated without spin–orbit coupling, which would split Br 4p.", "The remaining notes are on the crystal's structure and ground state.", "Nd is calculated as trivalent, with its 4f electrons held in the core, so their moment and levels are left out. Its PAW file is pslibrary's, regenerated with an added f projector that was set by agreement with VASP.", "Nd is really divalent in salts such as its diiodide, but is held trivalent here. This crystal's salt-forming anions can't take three electrons from each Nd, so it may really hold Nd²⁺, with another gap, volume and energy, or lie above a mixture that does."], "structure": {"cell": {"a": 14.993, "c": 10.007}, "sites": [["Nd", "3a", 0, 0, 0], ["Nd", "18f", 0.0493, 0.1709, 0.3417], ["As", "3b", 0, 0, 0.5], ["Br", "18f", 0.0221, 0.5902, 0.1684], ["Br", "18f", 0.0529, 0.1861, 0.8423]], "relaxed_in": "r²SCAN+rVV10", "starting_structure": "a calculated one from the Alexandria database"}, "values": {"filled_shells": {"Nd 5d": {"electrons_per_atom": 2.0, "centre_eV": -3.3, "lower_mark_eV": -6.9, "upper_mark_eV": -0.2}, "As 4s": {"electrons_per_atom": 1.4, "centre_eV": -11.2, "lower_mark_eV": -11.2, "upper_mark_eV": -11.0}, "As 4p": {"electrons_per_atom": 3.5, "centre_eV": -3.26, "lower_mark_eV": -3.9, "upper_mark_eV": -3.2}, "Br 4p": {"electrons_per_atom": 5.3, "centre_eV": -5.1, "lower_mark_eV": -6.0, "upper_mark_eV": -4.2}}, "states_at_the_fermi_level_per_eV_per_atom": 0.17, "mean_states_per_eV_per_atom_in_ranges_from_the_fermi_level": {"−1.5 to 0 eV": 0.2, "−0.3 to 0 eV": 0.35, "0 to 0.3 eV": 0.14, "0 to 1.5 eV": 0.32}, "shares_at_the_fermi_level_percent": {"Nd 5d": 85, "Br 4p": 10, "the rest": 4}, "states_at_the_fermi_level_per_eV_per_atom_of_its_element": {"Nd 5d": 0.42, "As 4s": 0.0, "As 4p": 0.016, "Br 4p": 0.029}}, "ground_state": {"method": "r²SCAN+rVV10", "program": "our DFT code", "energy_above_hull_meV_per_atom": 16, "magnetic_order_without_4f_moments": "none"}, "notes_on_the_results": {"notes": ["Within 1.5 eV of the Fermi level the density of states, per eV and atom and averaged over about 0.1 eV, is highest (0.65) at +0.60 eV. It stays above half of that from +0.43 to +0.83 eV. Unaveraged, it is under 0.002, as in a gap or a very light band, from about −3.13 to −0.88 eV."]}, "run_times": {"this_property": ["Our DFT code, r²SCAN+rVV10 single point with density of states (20 atoms, 5×5×5 k-mesh, 9×9×9 k-mesh for the density of states): 2.1 min on 16 vCPUs (Intel Xeon)."]}}